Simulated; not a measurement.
{"formula": "C16H17NO3S2", "space_group": "P-1", "property": "relaxed structure and formation energy", "method": {"name": "r²SCAN+rVV10", "program": "dft", "known_error": "On molecular and organic crystals with hydrogen in our tests, none with a Hubbard U, it put 14 formation energies 0.1 eV per atom below their measured enthalpies, and made volumes 5% too small, on average. Its competing phases and elements may have used any of our builds. Put on one zero, their energies agreed within 0.13 meV per atom in nine of ten, but about one magnetic run in fifty ended in another state."}, "notes": ["The hull is built from a list of measured and predicted phases of these elements, in the same method. Most of those were relaxed by a learned potential and then loosely by DFT, which in a few left the potential's cell as it was.", "The formation energy leaves out zero-point energy, which matters with so much hydrogen.", "The cohesive energy is relative to free atoms, and not to free molecules.", "An organic compound can lie far above the hull and still keep, since its bonds change only over high barriers.", "The groups are judged by their atoms' distances, and leave out bonds to metals.", "A label such as C1 counts that element's sites, in the structure's order.", "The formation energy is relative to graphite, H₂ molecules, O₂ molecules, N₂ molecules and orthorhombic S₈.", "Our list of phases has no other structure of this formula, so none was compared.", "In a crystal of molecules, the gap in r²SCAN+rVV10 was typically 35 to 45% narrower than by G₀W₀ in our tests."], "values": {"formation_energy_eV_per_atom": -0.169, "energy_above_hull_meV_per_atom": 191, "cohesive_energy_eV_per_atom": 4.85, "band_gap_eV": 2.37, "gap_is_direct": true, "least_direct_gap_eV": 2.37, "density_g_per_cm3": 1.51, "volume_Å3_per_atom": 9.48, "magnetic_order": "none", "covalent_groups_of_non_metals_per_formula_unit": {"C16H17NO3S2": 1}, "dimensions_of_bonding": 0, "is_polar": false, "nearest_neighbours_Å": {"C–H": 1.08, "C–O": 1.22, "C–N": 1.33, "C–C": 1.36, "C–S": 1.67}, "neighbours": {"C1 and C7": "1 O at 1.36 to 1.37 Å and 2 C at 1.39 to 1.40 Å", "C2, C6, C11 and C14": "1 H at 1.08 Å and 2 C at 1.36 to 1.43 Å (C–C–C 119 to 122°)", "C3 and C8": "2 H at 1.09 Å (108° apart) and 2 C at 1.52 to 1.53 Å (C–C–C 103°)", "C4 and C16": "2 H at 1.09 to 1.10 Å (108° apart), 1 N at 1.47 Å and 1 C at 1.52 Å (N–C–C 103 to 104°)", "C5 and C9": "3 C at 1.36 to 1.49 Å", "C10": "3 H at 1.09 Å and 1 O at 1.42 Å", "C12": "2 O at 1.22 and 1.38 Å and 1 C at 1.43 Å", "C13": "2 H at 1.09 and 1.10 Å (110° apart), 1 C at 1.49 Å and 1 S at 1.81 Å (C–C–S 110°)", "C15": "1 N at 1.33 Å and 2 S at 1.67 and 1.79 Å", "H1, H2, H3, H4, H5, H6, H7, H8, H9, H10, H11, H12, H13, H14, H15, H16 and H17": "1 C at 1.08 to 1.10 Å", "O1 and O2": "2 C at 1.36 to 1.42 Å (117 to 122° apart)", "O3": "1 C at 1.22 Å", "N": "3 C (1 at 1.33 and 2 at 1.47 Å)", "S1": "2 C at 1.79 and 1.81 Å (102° apart)", "S2": "1 C at 1.67 Å"}, "lowest_mixture_of_other_formulas": [{"formula": "C", "share_of_atoms": 0.365}, {"formula": "H2O", "space_group": "R-3", "share_of_atoms": 0.231, "formation_energy_eV_per_atom": -1.067, "structure_is_from": "the Materials Project"}, {"formula": "CH4", "space_group": "I-43m", "share_of_atoms": 0.224, "formation_energy_eV_per_atom": -0.258, "structure_is_from": "the Materials Project"}, {"formula": "(NH4)2S5", "space_group": "P2_1/c", "share_of_atoms": 0.144, "formation_energy_eV_per_atom": -0.3, "structure_is_from": "the Materials Project"}, {"formula": "(NH4)2S", "space_group": "Fm-3m", "share_of_atoms": 0.035, "formation_energy_eV_per_atom": -0.377, "structure_is_from": "OQMD"}], "energy_above_that_mixture_meV_per_atom": 191}, "structure": {"cell": {"a": 6.629, "b": 7.862, "c": 15.033, "alpha": 74.96, "beta": 88.9, "gamma": 78.01}, "sites": [["C", "2i", 0.0208, 0.3017, 0.399], ["C", "2i", 0.035, 0.9581, 0.6462], ["C", "2i", 0.0535, 0.329, 0.8432], ["C", "2i", 0.0656, 0.2728, 0.948], ["C", "2i", 0.0829, 0.173, 0.3494], ["C", "2i", 0.1529, 0.6979, 0.5478], ["C", "2i", 0.2073, 0.9586, 0.5926], ["C", "2i", 0.2179, 0.4425, 0.8183], ["C", "2i", 0.2666, 0.1814, 0.2974], ["C", "2i", 0.2611, 0.2261, 0.6238], ["C", "2i", 0.2664, 0.8278, 0.5437], ["C", "2i", 0.2977, 0.4517, 0.3436], ["C", "2i", 0.342, 0.0468, 0.2438], ["C", "2i", 0.368, 0.316, 0.2956], ["C", "2i", 0.3724, 0.1932, 0.0542], ["C", "2i", 0.392, 0.3436, 0.8894], ["H", "2i", -0.0135, 0.0605, 0.6827], ["H", "2i", 0.0362, 0.6293, 0.0221], ["H", "2i", 0.0263, 0.1417, 0.9763], ["H", "2i", 0.0928, 0.2083, 0.8178], ["H", "2i", 0.1014, 0.5989, 0.1828], ["H", "2i", 0.1069, 0.3008, 0.5978], ["H", "2i", 0.1588, 0.578, 0.8267], ["H", "2i", 0.1954, 0.5989, 0.5087], ["H", "2i", 0.2602, 0.1757, 0.6988], ["H", "2i", 0.2706, 0.4548, 0.7482], ["H", "2i", 0.3298, 0.9103, 0.2806], ["H", "2i", 0.3729, 0.3119, 0.6068], ["H", "2i", 0.4005, 0.8342, 0.5016], ["H", "2i", 0.4842, 0.431, 0.907], ["H", "2i", 0.5056, 0.3268, 0.2564], ["H", "2i", 0.5013, 0.0488, 0.2237], ["H", "2i", 0.4961, 0.2343, 0.8683], ["O", "2i", 0.1281, 0.4332, 0.397], ["O", "2i", 0.3276, 0.0819, 0.5821], ["O", "2i", 0.3714, 0.582, 0.3421], ["N", "2i", 0.2825, 0.2659, 0.9709], ["S", "2i", 0.1941, 0.1062, 0.136], ["S", "2i", 0.3794, 0.8183, 0.9217]], "relaxed_in": "r²SCAN+rVV10", "before_relaxation": {"source": "a measured one from the Crystallography Open Database", "space_group": "P-1", "cell": {"a": 6.722, "b": 8.037, "c": 15.41, "alpha": 75.32, "beta": 88.48, "gamma": 78.84}, "sites": [["C", "2i", 0.0111, 0.297, 0.3957], ["C", "2i", 0.0408, 0.9575, 0.6478], ["C", "2i", 0.0557, 0.3305, 0.8527], ["C", "2i", 0.0669, 0.2655, 0.9535], ["C", "2i", 0.0731, 0.1724, 0.3469], ["C", "2i", 0.1572, 0.708, 0.5506], ["C", "2i", 0.2095, 0.962, 0.5942], ["C", "2i", 0.2206, 0.4298, 0.8288], ["C", "2i", 0.2545, 0.1843, 0.2952], ["C", "2i", 0.2661, 0.2251, 0.6235], ["C", "2i", 0.2659, 0.8362, 0.5461], ["C", "2i", 0.2814, 0.4486, 0.342], ["C", "2i", 0.3306, 0.0515, 0.2428], ["C", "2i", 0.3517, 0.3155, 0.2944], ["C", "2i", 0.3634, 0.1932, 0.0576], ["C", "2i", 0.3867, 0.3409, 0.8981], ["H", "2i", 0.0035, 0.0412, 0.6803], ["H", "2i", 0.0266, 0.6557, 0.0191], ["H", "2i", 0.0347, 0.1493, 0.9725], ["H", "2i", 0.0747, 0.2328, 0.8251], ["H", "2i", 0.0747, 0.5946, 0.167], ["H", "2i", 0.1321, 0.2852, 0.602], ["H", "2i", 0.1743, 0.5511, 0.8302], ["H", "2i", 0.1956, 0.6246, 0.518], ["H", "2i", 0.2656, 0.1814, 0.6876], ["H", "2i", 0.2682, 0.4266, 0.7691], ["H", "2i", 0.3167, 0.936, 0.278], ["H", "2i", 0.3585, 0.3048, 0.6081], ["H", "2i", 0.3794, 0.8397, 0.5103], ["H", "2i", 0.46, 0.4251, 0.9109], ["H", "2i", 0.4696, 0.321, 0.2618], ["H", "2i", 0.4734, 0.0496, 0.2309], ["H", "2i", 0.4816, 0.2516, 0.8781], ["O", "2i", 0.1152, 0.4294, 0.3935], ["O", "2i", 0.3276, 0.0847, 0.5841], ["O", "2i", 0.3545, 0.5741, 0.3407], ["N", "2i", 0.2772, 0.262, 0.9777], ["S", "2i", 0.1901, 0.1031, 0.1375], ["S", "2i", 0.3942, 0.8136, 0.9191]]}}, "measured": ["Measured at an unlisted temperature: a = 6.722 Å, b = 8.037 Å, c = 15.410 Å, α = 75.32°, β = 88.48° and γ = 78.84° (Mahabaleshwaraiah et al., Acta Crystallographica E, 2012; COD 2234656). The relaxed volume is 6.4% smaller. In the measured cell, the relaxed fractional coordinates put every atom but H within 0.17 Å of its measured place, and every H within 0.35 Å. A measured place of H is often rough, above all where it was found with X-rays, which hardly see H and put it too near the atom that it is bonded to."], "notes_on_the_results": {"notes": ["DFT reaches this structure both by itself and after a learned potential has taken the relaxation's first steps. No distortion of lower symmetry was looked for, except any that an order of spins or orbitals brings, so the crystal may be unstable against one.", "Its volume ends 6% smaller than in the measured structure from which it began. The calculation leaves out thermal and zero-point expansion.", "The strongest bonds, judged by their lengths, form separate C₁₆H₁₇O₃NS₂ groups, and the shortest contact between those is H–H at 2.13 Å. Between atoms other than H it is C–O at 3.23 Å.", "No moments survive from a start with parallel spins.", "The band gap is direct, at Γ."]}, "run_times": {"relaxation_and_ground_state": ["The learned potential PET-MAD, first guess at the structure, which DFT may not use (78 atoms): 42 s on 4 vCPUs (Intel Xeon).", "r²SCAN+rVV10 single point, 2 runs (78 atoms, 18 k-points, spin-polarised): 20 to 28 s each on 16 vCPUs (AMD EPYC).", "r²SCAN+rVV10 relaxation, 3 runs (78 atoms): from 36 s (60 k-points, 2 steps) to 56 s (18 k-points, 13 steps) on 16 vCPUs, summing to 2.2 min.", "r²SCAN+rVV10 single point with band energies, 2 runs (78 atoms, 18 k-points): 32 s (bands at 22 k-points) and 74 s (bands at 70 k-points) on 16 vCPUs (Intel Xeon).", "Together these used 80 vCPU-minutes."]}}